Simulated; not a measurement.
{"formula": "ZrIrSi", "space_group": "Pnma", "property": "surface energy and work function", "of": {"face": "(1 0 1)", "termination": "ZrSi, with Zr at 0.18 Å beneath it as cut"}, "method": {"name": "r²SCAN on a slab", "program": "dft", "known_error": "In our r²SCAN tests, work functions were 0.2 eV too low on average and up to 0.7 (37 faces of 16 crystals), and five elements' mean surface energies within 21% of measurement; compounds' are untested."}, "notes": ["The surface stress is rough: in our test on one face of a metal, it went from 0.8 to 1.9 N/m with the mesh and the thickness.", "The cut breaks 15.3 Zr–Ir (3.02 to 3.07 Å), 15.3 Zr–Si (2.81 to 2.82 Å), 15.3 Zr–Zr (3.36 to 3.43 Å) and 5.1 Ir–Si (2.49 Å) bonds per nm², for the two new faces together.", "The slab is bare and stoichiometric. A learned potential (PET-OMat) chose its cut and starting positions, from which r²SCAN relaxed it. A reconstruction may have been missed, and no other thickness was tried.", "The values leave out spin–orbit coupling."], "structure": {"cell": {"a": 6.565, "b": 3.964, "c": 7.395}, "sites": [["Zr", "4c", 0.0169, 0.25, 0.1825], ["Ir", "4c", 0.1511, 0.25, 0.566], ["Si", "4c", 0.2795, 0.25, 0.8826]], "relaxed_in": "r²SCAN", "starting_structure": "a calculated one from the Materials Project", "slab": {"atoms": 36, "thickness_A": 14.7, "surface_cell": {"a": 3.96, "b": 9.89, "gamma": 90.0}}}, "values": {"surface_energy_J_per_m2": 2.18, "work_function_eV": 3.67, "tensile_surface_stress_averaged_over_directions_N_per_m": 1.4, "outer_atoms_move_out_from_slab_middle_A": {"Zr": -0.13, "Si": 0.0}}, "ground_state": {"method": "r²SCAN", "program": "dft", "energy_above_hull_meV_per_atom": 0, "magnetic_order": "none"}, "run_times": {"this_property": ["The learned potential PET-OMat, first guess at the structure, which DFT may not use (12 atoms): 7 s on 4 vCPUs (AMD EPYC).", "The learned potential PET-OMat, screening and relaxations of candidate slabs, 3 runs (at most 112 atoms): from 32 s (1 face) to 2.0 min (13 faces) on 16 vCPUs (Intel Xeon), summing to 3.5 min.", "r²SCAN relaxation in a fixed cell, 4 runs (cell with vacuum): from 36 s (24 atoms, 50 k-points, 7 steps) to 66 s (24 atoms, 60 k-points, 6 steps) on 16 vCPUs (AMD EPYC), summing to 3.2 min.", "r²SCAN single point, 7 runs: from 16 s (12 atoms, 1,134 k-points) to 53 s (36 atoms, 84 k-points, cell with vacuum) on 16 vCPUs (AMD EPYC), summing to 4.0 min.", "Together these used 2.9 vCPU-hours.", "These runs were for 4 cuts of its faces together."]}}